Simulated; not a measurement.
{"formula": "Rb3Sr2PaO6", "space_group": "C2/m", "property": "Bader charges", "method": {"name": "r²SCAN, with Bader's analysis of the density", "program": "our DFT code", "known_error": "In our tests on over 100 crystals, our DFT code's and VASP's mean charges of an element differed by 0.01 e in the median, and by about 0.3 e at most, in perchlorates, where our DFT code's match a calculation with all the electrons."}, "notes": ["A Bader charge is not an oxidation state: in a salt it's usually smaller, and in an alloy it also counts how the atoms share the space.", "Our own script averages the atoms' charges, and gives any maximum of the density on a bond between two like atoms of a non-metal or metalloid to those atoms.", "The values leave out spin–orbit coupling.", "The remaining notes are on the crystal's structure and ground state.", "Few compounds of Pa have been made, so a missing competing phase is likelier than usual.", "Where empty 5f levels set the gap, that in r²SCAN can be far narrower than a hybrid functional's, and we haven't tested it against measurement.", "With spin–orbit coupling a gap in r²SCAN is usually too narrow, so it needn't be nearer the real one than the gap without."], "structure": {"cell": {"a": 6.362, "b": 11.004, "c": 6.841, "beta": 108.03}, "sites": [["Rb", "2a", 0, 0, 0], ["Rb", "4g", 0, 0.3295, 0], ["Sr", "4h", 0, 0.1665, 0.5], ["Pa", "2d", 0, 0.5, 0.5], ["O", "4i", 0.2688, 0, 0.6846], ["O", "8j", 0.2079, 0.3533, 0.6831]], "relaxed_in": "r²SCAN", "starting_structure": "a calculated one from the Alexandria database"}, "values": {"mean_charges_e": {"Rb": 0.81, "Sr": 1.57, "Pa": 2.83, "O": -1.4}, "mean_basin_volumes_Å3": {"Rb": 24.9, "Sr": 17.4, "Pa": 16.1, "O": 17.0}}, "ground_state": {"method": "r²SCAN", "program": "our DFT code", "energy_above_hull_meV_per_atom": 0, "magnetic_order": "none"}, "run_times": {"this_property": ["Our DFT code, r²SCAN single point with Bader charges (12 atoms, 180 k-points): 37 s on 4 vCPUs (Intel Xeon)."]}}